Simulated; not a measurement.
{"formula": "NbPtAu", "space_group": "Cmcm", "property": "Mössbauer parameters", "of": {"nucleus": "197Au"}, "method": {"name": "r²SCAN", "program": "dft", "known_error": "Those of linear gold(I) were 11 to 38% too small, and those of square-planar gold(III) up to 1.9 mm/s off, most of all where the measured one is near zero."}, "notes": ["Spin–orbit coupling is left out, which can move the gradients at and beside Pt and Au. In our tests it moved some heavy elements' by next to nothing, and Bi's in Bi₂Se₃ by over half."], "values": {"sites": {"Au": {"isomer_shift_mm_per_s": null, "quadrupole_splitting_mm_per_s": 0.62, "Vzz_1e21_V_per_m2": 5.46, "asymmetry": 0.63, "Vzz_axis": "along c"}}}, "structure": {"cell": {"a": 2.815, "b": 15.056, "c": 4.667}, "sites": [["Nb", "4c", 0, 0.107, 0.25], ["Pt", "4c", 0, 0.4482, 0.25], ["Au", "4c", 0, 0.7799, 0.25]], "relaxed_in": "r²SCAN", "starting_structure": "a guess, made by putting other elements into another crystal's structure, and relaxing or resizing it with learned potentials"}, "ground_state": {"method": "r²SCAN", "program": "dft", "energy_above_hull_meV_per_atom": 15, "magnetic_order": "none"}, "notes_on_the_results": {"notes": ["The parameters are for atoms at rest. Velocities are for the γ ray of 77.3 keV. The splitting has the sign of eQVzz, for the ground level's tabulated quadrupole moment Q of +547 mb (Stone, IAEA, INDC(NDS)-0833, 2021).", "At Au the isomer shift comes out as +1.77 mm/s.", "By Löwdin's projections in the DFT code, Au's d orbitals hold 9.60 electrons, and dxy + dx²−y² − (dxz + dyz)/2 − dz² is +0.01, with z along the axis of Vzz. These counts move charge from anions to cations, so they compare only between sites with like neighbours, and to about 0.03 electron. A positive imbalance makes Vzz more positive, but uneven p orbitals, which aren't counted, often outweigh it.", "The isomer shift is against a source in Pt, from the density at the nucleus by a straight line that is fitted to the measured shifts of 12 sites. It misses those by nearly a fifth of their range, so the shift isn't given as a value.", "The remaining notes are on the crystal's structure and ground state.", "The crystal lies 15 meV per atom above another structure of this formula, one from our own calculations in space group C2/m."]}, "run_times": {"this_property": ["r²SCAN single point with electric field gradients (6 atoms, 4,160 k-points): 2.6 min on 4 vCPUs (Intel Xeon).", "r²SCAN single point with electric field gradients on a coarser k-mesh as a check (6 atoms, 2,000 k-points): 69 s on 4 vCPUs (Intel Xeon).", "r²SCAN single point (6 atoms, 972 k-points): 24 s on 4 vCPUs (AMD EPYC).", "Together these used 17 vCPU-minutes."]}}